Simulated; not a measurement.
{"formula": "Y3Ni4Al2", "space_group": "C2/m", "property": "surface energy and work function", "of": {"face": "(0 1 0)", "termination": "Y3Ni4Al2, with Y3Ni4Al2 at 2.04 Å beneath it as cut"}, "method": {"name": "r²SCAN on a slab", "program": "dft", "known_error": "In our r²SCAN tests, work functions were 0.2 eV too low on average and up to 0.7 (37 faces of 16 crystals), and five elements' mean surface energies within 21% of measurement; compounds' are untested."}, "notes": ["The slab has no spin, so any moment that Ni would take up at the face is left out.", "The surface stress is rough: in our test on one face of a metal, it went from 0.8 to 1.9 N/m with the mesh and the thickness.", "The cut breaks 15.2 Y–Ni (2.88 to 3.07 Å), 10.1 Ni–Al (2.39 to 2.50 Å), 10.1 Y–Al (3.24 to 3.32 Å), 2.5 Ni–Ni (2.53 Å) and 2.5 Y–Y (3.54 Å) bonds per nm², for the two new faces together.", "The slab is bare and stoichiometric. A learned potential (PET-OMat) chose its cut and starting positions, from which r²SCAN relaxed it. A reconstruction may have been missed, and no other thickness was tried."], "structure": {"cell": {"a": 9.772, "b": 4.085, "c": 8.15, "beta": 97.93}, "sites": [["Y", "2a", 0, 0, 0], ["Y", "4i", 0.3747, 0, 0.6187], ["Ni", "4i", 0.0845, 0, 0.6347], ["Ni", "4i", 0.2663, 0, 0.913], ["Al", "4i", 0.3221, 0, 0.213]], "relaxed_in": "r²SCAN", "starting_structure": "a calculated one from the Open Quantum Materials Database", "slab": {"atoms": 54, "thickness_A": 12.3, "surface_cell": {"a": 8.15, "b": 9.77, "gamma": 82.1}}}, "values": {"surface_energy_J_per_m2": 1.65, "work_function_eV": 3.78, "tensile_surface_stress_averaged_over_directions_N_per_m": 1.2, "outer_atoms_move_out_from_slab_middle_A": {"Y": {"least": -0.2, "greatest": 0.03}, "Ni": {"least": -0.23, "greatest": -0.09}, "Al": -0.01}}, "ground_state": {"method": "r²SCAN", "program": "dft", "energy_above_hull_meV_per_atom": 0, "magnetic_order": "none"}, "run_times": {"this_property": ["The learned potential PET-OMat, first guess at the structure, which DFT may not use (9 atoms): 7 s on 4 vCPUs (AMD EPYC).", "The learned potential PET-OMat, screening and relaxations of candidate slabs, 4 runs (at most 112 atoms): from 35 s (1 face) to 4.1 min (16 faces) on 16 vCPUs, summing to 6.3 min.", "r²SCAN relaxation in a fixed cell, 4 runs (cell with vacuum): from 16 s (18 atoms, 81 k-points, 5 steps) to 74 s (54 atoms, 27 k-points, 5 steps) on 16 vCPUs (AMD EPYC), summing to 2.5 min.", "r²SCAN single point, 8 runs: from 15 s (9 atoms, 1,764 k-points) to 2.1 min (54 atoms, 56 k-points, cell with vacuum) on 16 vCPUs, summing to 6.3 min.", "Together these used 4.0 vCPU-hours.", "These runs were for 4 cuts of its faces together."]}}